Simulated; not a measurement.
{"formula": "GdAlO3", "space_group": "Pm-3m", "property": "altermagnetism and spin splitting", "method": {"name": "r²SCAN", "program": "dft", "known_error": "Its classing of a given order agreed with a second analysis for all 137 antiferromagnets in our tests, so it is as sure as the calculated order and structure."}, "notes": ["In the calculated order, spins are opposed in all of the Gd–Gd pairs at 3.70 Å and in none at 5.24 Å. The real crystal's pattern can be another.", "The remaining notes are on the crystal's structure and ground state.", "The gap in r²SCAN is typically 20 to 30% too narrow, by our tests.", "r²SCAN can choose the wrong magnetic order, or give one to a crystal that really has none."], "values": {"is_altermagnet": false, "largest_spin_moment_within_a_sphere_μB": 6.94}, "measured": ["Measured on GdAlO3 (Pnma): ordered moment 6.1 μB (for Gd, below 0.83 of the Néel temperature, neutron diffraction)."], "structure": {"cell": {"a": 3.705}, "sites": [["Gd", "1a", 0, 0, 0], ["Al", "1b", 0.5, 0.5, 0.5], ["O", "3c", 0, 0.5, 0.5]], "relaxed_in": "r²SCAN", "starting_structure": "a calculated one from the Materials Project"}, "ground_state": {"method": "r²SCAN", "program": "dft", "energy_above_hull_meV_per_atom": 70, "magnetic_order": "antiferromagnetic"}, "notes_on_the_results": {"notes": ["It isn't an altermagnet, since a translation takes one spin's atoms to the other's, which makes the two spins' bands the same at every k-point. None of the orders that were searched is one.", "The remaining notes are on the crystal's structure and ground state.", "The crystal lies 70 meV per atom above another structure of this formula, a measured one (COD 2014561) in space group Pnma."]}}